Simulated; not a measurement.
{"material": "amorphous Sn₆₇Zn₃₃ oxide", "nominal_atomic_percent": {"O": 62.55, "Sn": 25.09, "Zn": 12.36}, "how_its_cells_were_made": "The learned potential PET-MAD-S 1.6 cooled 6 melts of about 100 atoms (starting temperature 3300 to 3600 K) at 72 to 230 K/ps, with its pressure corrected to DFT's, to 45% of their starting temperature, and then to 300 K in a few ps. VASP, in r²SCAN+rVV10 without spin, then relaxed each glass's atoms and volume at 0 K. Springs kept the hot anions from pairing. So fast a quench leaves more disorder than a real glass has, and the composition may really crystallise or unmix.", "cell": "Number 3 of 6. One cell's values scatter about the glass's.", "atoms_in_the_cell": {"O": 62, "Sn": 25, "Zn": 12}, "structure": {"method": "A learned potential's quench, last relaxed in r²SCAN+rVV10 by our DFT code.", "cubic_cell_side_angstrom": 10.824, "positions_angstrom": {"O": [[0.38, 3.71, 7.09], [6.53, 9.47, 2.88], [4.6, 10.09, 4.98], [1.13, 9.91, 4.53], [8.94, 2.52, 3.77], [6.55, 0.38, 6.84], [6.35, 3.01, 8.54], [7.93, 7.61, 1.91], [4.39, 10.0, 8.3], [10.62, 0.66, 6.81], [1.54, 10.59, 1.36], [6.16, 5.47, 7.17], [5.68, 4.08, 4.24], [4.66, 2.49, 6.47], [6.66, 1.35, 3.88], [9.18, 10.74, 1.62], [10.04, 7.92, 3.67], [4.96, 6.95, 4.38], [0.88, 1.45, 3.4], [4.29, 7.23, 9.12], [8.07, 4.91, 2.63], [9.48, 8.25, 9.44], [1.24, 6.35, 6.09], [4.25, 0.05, 1.62], [1.42, 7.02, 9.03], [6.77, 6.81, 10.17], [10.07, 2.34, 0.69], [2.91, 9.47, 10.23], [10.8, 10.58, 9.73], [7.5, 7.05, 4.48], [8.46, 10.48, 8.64], [9.5, 5.09, 5.41], [3.07, 4.92, 3.54], [9.76, 8.4, 6.51], [1.29, 9.14, 7.34], [4.52, 1.66, 10.15], [2.93, 4.35, 8.42], [3.81, 1.66, 3.69], [1.83, 2.88, 5.21], [9.44, 2.24, 9.02], [5.83, 5.83, 1.64], [8.27, 2.52, 6.48], [1.82, 1.9, 9.48], [7.78, 4.05, 10.75], [3.79, 4.92, 6.09], [4.8, 4.41, 10.13], [3.08, 5.45, 0.87], [3.67, 7.79, 6.67], [9.75, 5.75, 0.49], [5.82, 3.0, 1.71], [7.3, 1.23, 10.27], [2.81, 2.95, 1.35], [2.64, 0.68, 6.74], [4.33, 7.95, 1.47], [8.56, 10.1, 4.67], [9.7, 5.19, 8.58], [6.33, 9.47, 10.58], [2.03, 7.46, 3.82], [0.18, 5.16, 3.22], [6.95, 8.29, 7.43], [1.12, 7.53, 1.17], [0.93, 4.43, 10.05]], "Sn": [[7.63, 1.51, 8.05], [8.65, 9.3, 2.87], [7.15, 3.17, 3.23], [1.25, 0.86, 5.37], [9.26, 0.74, 10.55], [2.83, 8.45, 8.4], [7.51, 8.55, 9.29], [3.18, 6.56, 5.17], [7.8, 5.87, 0.8], [9.79, 3.96, 10.23], [2.72, 3.5, 10.25], [9.22, 6.08, 3.77], [10.28, 9.68, 7.99], [4.68, 6.47, 0.04], [2.49, 1.22, 2.23], [3.74, 3.33, 4.86], [4.71, 10.51, 10.31], [0.97, 5.33, 8.08], [4.57, 0.36, 6.66], [6.13, 2.86, 10.56], [0.57, 8.23, 5.32], [5.91, 7.58, 2.78], [4.84, 4.1, 7.74], [1.71, 6.04, 2.32], [5.26, 0.13, 3.37]], "Zn": [[0.53, 2.02, 8.06], [1.7, 0.24, 10.31], [10.05, 1.68, 2.51], [6.28, 5.68, 5.25], [2.5, 8.87, 1.34], [8.24, 1.12, 5.13], [9.12, 4.14, 7.04], [4.34, 4.28, 2.11], [5.38, 7.24, 7.44], [7.93, 8.6, 5.82], [0.44, 4.22, 5.07], [10.8, 7.19, 10.44]]}}, "density": {"method": "The volume that VASP's r²SCAN+rVV10 gave after the learned potential's quench.", "known_error": "It was 4% from the measured density (root mean square) in 45 oxide glasses and dense films.", "g_per_cm3": 6.21}, "thermal_conductivity": {"method": "Calculated by the harmonic theory of Allen and Feldman, in r²SCAN+rVV10 without spin, by our plane-wave PAW DFT code. That relaxed the cell's atoms again at its volume, to 0.003 eV/Å, and found its force constants by perturbation theory, at 500 eV and Γ. They were interpolated to 4×4×4 wavevectors, with the long-ranged forces of the Born charges. A mode's diffusivity sums its couplings to the others by the heat flux, and we gave that sum's delta function a Gaussian's standard deviation of 1 meV, which is four spacings of the lower half of the modes. The modes have Bose–Einstein statistics, and the structure is frozen at every temperature. Anharmonicity, the long free paths of sound waves, any electrons' heat and a film's interfaces are left out.", "known_error": "It usually reads low, and it failed its check on films. For about 55 bulk oxide glasses at room temperature, it gave a median 0.8 of the measured value, and 0.65 to 1.1 for eight in ten. About a quarter of those were measured as diffusivities, which we multiplied by our own heat capacities. For 19 oxide and nitride films the median was 0.8 too, but that range was 0.5 to 1.6, and it predicted the changes between one laboratory's films no better than assuming none. In–Zn and In–Ga–Zn oxides read 0.45 to 0.75, and no oxide of Hf or Zr could be checked. Other temperatures are nearly unchecked, and the cold values can be much lower still, as Si₃N₄'s was at 100 K.", "at_300_k_w_per_m_k": 0.776, "along_x_y_and_z_at_300_k_w_per_m_k": [0.758, 0.781, 0.79], "by_temperature_w_per_m_k": {"100 K": 0.446, "150 K": 0.581, "200 K": 0.671, "250 K": 0.733, "300 K": 0.776, "400 K": 0.829, "500 K": 0.858, "600 K": 0.876}}, "dielectric_response": {"method": "Perturbation theory in r²SCAN+rVV10 by our DFT code, on a shifted 2×2×2 mesh, with the ions' part from the harmonic modes at Γ. One soft mode can dominate that part in a cell.", "known_error": "These weren't themselves checked against measurements. In 356 oxide cells both constants were a median 2% above those of a method in VASP, whose static constant erred by about 25% against measured oxides. That one was 1.6 to 1.8 times too high for five of nine films with much La or Zr, and only 0.4 to 0.6 of the four highest measured constants, those of Nb₂O₅, SrTa₂O₆, LaLuO₃ and a bismuth borate.", "electronic_dielectric_constant": 4.32, "static_dielectric_constant": 13.7, "mean_born_charges_e": {"O": -2.04, "Sn": 4.01, "Zn": 2.2}}, "notes_on_the_results": {"remarks": ["2 of the 6 melts showed Bragg peaks at first, and ended amorphous only when cooled again, faster."]}, "run_times": ["r²SCAN+rVV10 relaxation, perturbation theory with a field and Allen–Feldman sums in our DFT code (99 atoms): 684 s on 16 vCPUs (AMD EPYC)."]}